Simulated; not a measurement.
{"formula": "Mg2VF6", "space_group": "P4_2/mnm", "property": "orbital make-up of the electronic states", "method": {"name": "r²SCAN+U (U = 1 eV on V), with Löwdin's projections of the states", "program": "our DFT code", "known_error": "In our tests on eleven compounds of Cr to Ni, VASP's U, which acts on other orbitals than our DFT code's, gave the d states 1 to 9 points more of the valence edge, in one made the lowest empty state another band's, and moved the d states' centre up by up to 0.4 eV and the anion's p down by up to 0.6 in the five where those were compared, while another choice of orbitals often changes a share by 10 to 60% of itself."}, "notes": ["Our DFT code projects the states on free atoms' orbitals, made orthogonal by Löwdin's method, and our own script averages over energy, so counts and shares are approximate.", "A shell's centre is the mean energy of the middle 80% of its filled states, over all its element's atoms, and its marks are the means around their 10% and 90% points. Its count includes its share of the bonds, so a formally empty shell has one too.", "What a shell has below the lowest energy that is counted, as in the 2s bands of N, O and F, is left out, so its count can be short.", "Energies are from the valence-band top, and states are counted down to −12 eV. A shell may have gaps between its marks, so its centre is a mean and needn't be a level. Weight in a distant band can pull a mark far out, and the centre too.", "The U lowers the filled states of the shell that it acts on and raises the empty ones, so these figures depend on its size.", "The shares of the highest filled and the lowest empty state are means over any states that are degenerate with them. Those within 0.3 eV can differ, since a flatter band nearby can outweigh that state.", "The remaining notes are on the crystal's structure and ground state.", "In our tests on five chlorides and bromides, the gap in r²SCAN with a U was up to 1.5 eV too narrow. We have tested no fluoride, whose gap may be several eV too narrow.", "r²SCAN+U can choose the wrong magnetic order, or give one to a crystal that really has none."], "caution": "Some of these results are doubtful; see the notes after them.", "values": {"filled_shells": {"V 3d": {"electrons_per_atom": 3.4, "centre_eV": -0.79, "lower_mark_eV": -6.8, "upper_mark_eV": -0.1}, "F 2p": {"electrons_per_atom": 5.8, "centre_eV": -6.54, "lower_mark_eV": -7.9, "upper_mark_eV": -5.5}}, "shares_within_0.3_eV_of_the_valence_band_top_percent": {"V 3d": 93, "F 2p": 7, "the rest": 1}, "shares_within_0.3_eV_of_the_conduction_band_bottom_percent": {"F 2p": 1, "V 3d": 1, "the rest": 97}, "shares_of_the_highest_filled_state_percent": {"V 3d": 91, "F 2p": 9}, "shares_of_the_lowest_empty_state_percent": {"V 3d": 1, "the rest": 99}, "other_spins_edge_below_the_valence_band_top_eV": 4.96, "other_spins_edge_above_the_conduction_band_bottom_eV": 0.29, "top_and_bottom_have_opposite_spins": false}, "structure": {"cell": {"a": 4.692, "c": 9.321}, "sites": [["Mg", "4e", 0, 0, 0.3332], ["V", "2a", 0, 0, 0], ["F", "4f", 0.3116, 0.3116, 0], ["F", "8j", 0.2996, 0.2996, 0.3265]], "relaxed_in": "r²SCAN+U (U = 1 eV on V)", "starting_structure": "a calculated one from the Alexandria database"}, "ground_state": {"method": "r²SCAN+U", "program": "our DFT code", "energy_above_hull_meV_per_atom": 4, "magnetic_order": "ferromagnetic", "kind_of_order_is_decided_in_this_method": false}, "notes_on_the_results": {"notes": ["The rest of the states lies in shells that aren't named, such as most elements' outer s, or in no orbital, as between the atoms. At the conduction-band bottom it is so large that the named shells are a poor description. Most metals' empty p shells aren't projected on, so their neighbours' counts and shares take in part of that weight.", "The remaining notes are on the crystal's structure and ground state.", "The magnetic order is undecided, since the lowest states are too close to rank with confidence.", "The gap depends on the order: in r²SCAN+U and on the same k-points, another state, with opposed spins and no net moment, has a gap that is 0.16 eV wider."]}, "run_times": {"this_property": ["Our DFT code, r²SCAN+U single point with density of states (18 atoms, 108 k-points, 864-point k-mesh for the density of states, spin-polarised): 25 s on 16 vCPUs (AMD EPYC)."]}}